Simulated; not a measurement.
{"formula": "CoRu3", "space_group": "P-6m2", "property": "Bader charges", "method": {"name": "r²SCAN, with Bader's analysis of the density", "program": "our DFT code", "known_error": "In our tests on over 100 crystals, our DFT code's and VASP's mean charges of an element differed by 0.01 e in the median, and by about 0.3 e at most, in perchlorates, where our DFT code's match a calculation with all the electrons."}, "notes": ["Sites are numbered by element in the order of the structure's list, and are given only where an element's atoms differ by 0.05 e or more.", "A Bader charge is not an oxidation state: in a salt it's usually smaller, and in an alloy it also counts how the atoms share the space.", "Our own script averages the atoms' charges, and gives any maximum of the density on a bond between two like atoms of a non-metal or metalloid to those atoms.", "Electrons between the atoms, as in an electride, count as an atom's unless the density has a maximum there.", "The remaining notes are on the crystal's structure and ground state.", "r²SCAN puts the magnetic metals Cr, Fe and Co too low in energy beside many of their compounds, so one that has been made can seem unstable, most of all where that element is among its competing phases.", "r²SCAN can give a metal moments that are too large, or that the real one lacks, and can choose the wrong order."], "structure": {"cell": {"a": 2.677, "c": 8.337}, "sites": [["Co", "1a", 0, 0, 0], ["Ru", "1b", 0, 0, 0.5], ["Ru", "2h", "1/3", "2/3", 0.2462]], "relaxed_in": "r²SCAN", "starting_structure": "an ordered model of a disordered alloy, made by putting other elements into a structure from the Materials Project or the Crystallography Open Database and relaxing it with the learned potential PET-OMat"}, "values": {"mean_charges_e": {"Co": 0.16, "Ru": -0.05}, "charges_of_unlike_sites_e": {"Ru1": 0.02, "Ru2": -0.09}, "mean_basin_volumes_Å3": {"Co": 11.0, "Ru": 13.6}}, "ground_state": {"method": "r²SCAN", "program": "our DFT code", "energy_above_hull_meV_per_atom": 108, "magnetic_order": "ferromagnetic"}, "run_times": {"this_property": ["Our DFT code, r²SCAN single point with Bader charges (4 atoms, 5,000 k-points, spin-polarised): 67 s on 4 vCPUs (AMD EPYC)."]}}